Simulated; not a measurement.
{"formula": "Pr5Sn4", "space_group": "Pnma", "property": "electric field gradients and quadrupole couplings", "method": {"name": "r²SCAN", "program": "our DFT code", "known_error": "In our tests on 74 crystals, none a known magnet or with a U, 83 quadrupole couplings lay typically 10% from the measured ones, but small ones can be far off, and in four salts with nearly degenerate d orbitals Fe's Mössbauer splittings were mostly 1.6 to 3 times too large."}, "notes": ["The gradients are for atoms at rest. Vzz is the tensor's principal value of largest size. A site's number counts its element's sites in the structure's order.", "Spin–orbit coupling is left out, which can move the gradients at and beside Sn. In our tests it moved some heavy elements' by next to nothing, and Bi's in Bi₂Se₃ by over half.", "The gradients are those of the magnetic state, whose order, uneven filling of the orbitals or slight distortion can give a site a gradient or an asymmetry that the structure's symmetry forbids. Where it makes a site's atoms differ, the largest is given.", "In our tests on five metals of lanthanides with 4f in the core, each relaxed in both codes, our DFT code's and VASP's gradients at atoms other than the lanthanide and Pt differed by up to a quarter, and small ones and their asymmetries by more.", "The remaining notes are on the crystal's structure and ground state.", "Pr is calculated as trivalent, with its 4f electrons held in the core, so their moment and levels are left out. Its PAW file is pslibrary's, regenerated with an added f projector that was set by agreement with VASP.", "The ground state's values with spin–orbit coupling are our DFT code's without it, plus the changes that VASP finds in r²SCAN, since our DFT code can't add it with our PAW files that hold 4f electrons in the core."], "caution": "Some of these results are doubtful; see the notes after them.", "values": {"sites": {"Pr1": {"Vzz_1e21_V_per_m2": null}, "Pr2": {"Vzz_1e21_V_per_m2": null}, "Pr3": {"Vzz_1e21_V_per_m2": null}, "Sn1": {"Vzz_1e21_V_per_m2": 16.2, "asymmetry": 0.15, "Vzz_axis": "towards a neighbouring Sn"}, "Sn2": {"Vzz_1e21_V_per_m2": 16.4, "asymmetry": 0.18, "Vzz_axis": "towards a neighbouring Sn"}, "Sn3": {"Vzz_1e21_V_per_m2": 7.21, "asymmetry": 0.96, "Vzz_axis": "at 82° to its shortest bond (to Pr)"}}}, "structure": {"cell": {"a": 8.428, "b": 16.118, "c": 8.513}, "sites": [["Pr", "4c", 0.2137, 0.25, 0.0029], ["Pr", "8d", 0.0334, 0.1024, 0.6778], ["Pr", "8d", 0.1155, 0.6169, 0.8383], ["Sn", "4c", 0.0861, 0.25, 0.3848], ["Sn", "4c", 0.3356, 0.25, 0.6374], ["Sn", "8d", 0.2239, 0.044, 0.029]], "relaxed_in": "r²SCAN", "starting_structure": "a calculated one from the Materials Project"}, "ground_state": {"method": "r²SCAN", "program": "our DFT code", "energy_above_hull_meV_per_atom": 3, "magnetic_order_without_4f_moments": "ferromagnetic", "kind_of_order_is_decided_in_this_method": false}, "notes_on_the_results": {"notes": ["In 10²¹ V/m², Vzz comes out as +0.74 (asymmetry 0.68) at Pr1, +6.84 (asymmetry 0.26) at Pr2 and +4.63 (asymmetry 0.64) at Pr3. That isn't given as a value, since the 4f electrons are frozen as a round shell, which leaves out their own gradient.", "By Löwdin's projections, Sn1's p orbital along the axis of Vzz holds 0.88 electrons, and the two across it 1.12 each on average; Sn2's p orbital along the axis of Vzz holds 0.88 electrons, and the two across it 1.13 each on average; Sn3's p orbital along the axis of Vzz holds 1.04 electrons, and the two across it 1.09 each on average. These counts move charge from anions to cations, so they compare only between sites with like neighbours, and to about 0.03 electron. In our tests such counts followed large changes of a gradient, but not always those of about 10%.", "Where the asymmetry is near 1, Vzz's sign and axis say little.", "The remaining notes are on the crystal's structure and ground state.", "An estimate puts this formula's other structure higher. It rests on a stored DFT result in VASP's r²SCAN, shifted by a fit to the scale of our DFT code's r²SCAN. Only the shift depends on a structure that a learned potential relaxed.", "The magnetic order is undecided, since a rougher run with opposed spins, which are slight within the atomic spheres, ended near or below parallel spins and wasn't followed up. DFT often gives a metal weak moments, outside its 4f shells, that the real one lacks, so this one's may not be real. In the real crystal, ordered 4f spins can induce such weak moments, and set their order."]}, "run_times": {"this_property": ["Our DFT code, r²SCAN single point with electric field gradients, 2 runs (36 atoms, spin-polarised): 84 s (48 k-points) and 4.0 min (100 k-points) on 16 vCPUs.", "Our DFT code, r²SCAN single point (36 atoms, 72 k-points, spin-polarised): 6.3 min on 16 vCPUs (Intel Xeon).", "Together these used 3.1 vCPU-hours."]}}